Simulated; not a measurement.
{"title": "Electromigration: the electrons' wind on dissolved Si as it jumps into a vacancy of Al", "method": "Plane-wave PAW DFT, at 570 eV with a Fermi–Dirac smearing of 0.1 eV and no spin–orbit coupling, in a cell of 64 sites at the cold lattice. r²SCAN relaxed this named jump's ends, from shaken starts, and its path, by a nudged elastic band of five images, and searched its start and top for lower electronic states. Other routes through the crystal weren't searched here. On a spline through that band, and with no further relaxation, 9 images (half of them by symmetry) gave self-consistent Hamiltonians on 5×5×5 k-points, which the program projected on s, p and d orbitals on 2×2×2. The highest energy is that of a parabola through the top three. The wind is from our own script, and not from that program. It sets each Hamiltonian into the infinite crystal, solves for the scattered waves at the Fermi level (broadened by 0.06 eV) to all orders, fills them as a current would with one relaxation time for all, and sums their work on the atom and its yielding neighbours. Between images it interpolates the Hamiltonians by a cubic, and takes more points of that wherever the force peaks. PBEsol, RPBE and LAK take the same path, scaled to each one's own volume of the crystal, and start from the same spin state. This is a jump in the bulk, whereas atoms in a thin line mostly move along its boundaries and faces. LAK's energies aren't given.", "our tests": "From cells of 64 sites to ones of 108 or 125, r²SCAN's K changed by 1 to 11% for the own atoms of Al, Cu and Mo, by 9 µΩ·cm (over half of a value near zero) for Rh's, and by 40% for Ni in NiAl. From about 100 sites to twice as many, it changed by 7% for that jump and by 4% for one of Al in CuAl2. Twice as many images changed it by 2% or less for Mn in Cu and Nb in Al3Nb, by 3 and 12 µΩ·cm (17% and nearly all, of values near zero) for Ir in IrAl and Rh in RhSi, and by 6 to 48% for Co in Cu, Rh, Ir, W and Co2Si, whose electronic state seems to switch on the way. A band of 11 images changed it by at most 5% in five crooked jumps, and twice the broadening raised Mo's by 11%. On unrelaxed jumps in PBEsol, a rough second route through the program's own linear response gave the force at the top within about 15% in Cu and Al and 35% in Mo. The single relaxation time is untested, and matters most where electrons and holes nearly cancel.", "lab check": "This method missed its lab check. Against 14 firmly measured effective charges times resistivities, nearly all in noble or simple metals, the main method had the wrong sign in 1 (sodium, whose cold cell distorted), and erred by a factor of 1.7 on average, with a wrong sign counted as tenfold. Against 14 less certain ones it had the wrong sign in 4, and the factor was 3.3. In transition metals its sign was wrong in 3 of 4. Most measurements include the direct force, and laboratories differ severalfold. We found none for Ru, Mo, Rh, Ir, W or a compound.", "host": {"formula": "Al", "structure": "fcc", "space group": "Fm-3m (225)", "a, b and c in r²SCAN, Å": [3.995, 3.995, 3.995]}, "jump": {"sites": "from the Al site to another", "length, Å": 2.83, "in units of a, b and c": [0.0, 0.5, 0.5]}, "result": {"about": "K is the current's work over the whole jump, divided by the jump's length, the charge e and the current density. It's negative where the atom is pushed along the electrons' flow, towards the anode, and K over the metal's resistivity is the wind's part of this jump's effective charge Z*. The field's direct force isn't in it. An element's measured Z* combines all the jumps that carry it through the crystal, and a solute's also has the flow of vacancies around it.", "the wind's coefficient K, in µΩ·cm, for a current along the jump": {"r²SCAN": -295, "PBEsol": -293, "RPBE": -308, "LAK": -290}, "K with the Fermi level 0.05 eV lower and higher, in r²SCAN": [-289, -299], "direction": "As calculated, with the current along the jump, the wind pushes it along the electrons' flow in each method, and their range is 6% of their mean.", "the size of its mean force at 10 MA/cm², in r²SCAN, eV/µm": 0.29, "the highest energy over the start, with no current, eV": {"r²SCAN": 0.61, "PBEsol": 0.55, "RPBE": 0.5}, "rates": {"about": "The common logarithm of (kT/h) exp(−E/kT), per second, for this jump once the vacancy is there, with the highest energy as E. The prefactor is assumed, so it may be a power of ten or two off. In our tests, larger cells changed such barriers by up to 7%, or by up to about 2.5 powers of ten at 105 °C.", "105 °C": {"r²SCAN": 4.8, "PBEsol": 5.6, "RPBE": 6.2}, "400 °C": {"r²SCAN": 8.6, "PBEsol": 9.0, "RPBE": 9.4}}}, "along the path, in r²SCAN": {"the atom's progress along the jump at each image, Å": [0.03, 0.35, 0.69, 1.05, 1.41, 1.78, 2.13, 2.48, 2.79], "energy at each image, eV": [0.0, 0.1, 0.32, 0.53, 0.61, 0.53, 0.32, 0.1, 0.0], "K in each stretch between images, µΩ·cm": [-221, -278, -335, -362, -363, -335, -277, -221], "its nearest atoms in r²SCAN, Å": {"at the start": ["1 Al at 2.74", "2 Al at 2.75", "1 Al at 2.76", "1 Al at 2.81", "1 Al at 2.82", "4 Al at 2.83", "1 Al at 2.84"], "at the top": ["4 Al at 2.53"]}, "the whole defect's resistivity, µΩ·cm per at.%": {"by our script, with Ziman's formula, along the jump": {"at the start": 2.23, "at the middle image": 3.38}, "at the start, as a mean over directions": {"by that formula": 2.17, "by the program's own solver, in r²SCAN": 2.1}}}, "series": ["The electrons' wind on dissolved Si in conductors for wiring", "The electrons' wind on atoms that jump 2.83 Å into a vacancy of Al"], "structures, in r²SCAN": {"crystal": {"primitive vectors, Å": [[0.0, 1.9977, 1.9977], [1.9977, 0.0, 1.9977], [1.9977, 1.9977, 0.0]], "atoms, Å": ["Al 0 0 0"], "supercell, in primitive vectors": [[4, 0, 0], [0, 4, 0], [0, 0, 4]]}, "the jump's two sites, Å": [[0.0, 0.0, 0.0], [0.0, 1.9977, 1.9977]], "the atom and its nearest at the start, from its first site": ["Si 0.003 0.026 0.023", "Al 1.929 1.981 0.028", "Al 1.932 0.03 1.982", "Al -1.936 1.982 0.027", "Al -1.937 0.025 1.984", "Al 0.001 1.988 -1.995", "Al 0.001 -1.989 1.989", "Al -1.985 0.001 -1.988", "Al 1.989 0.003 -1.992", "Al 1.987 -1.991 0", "Al -1.991 -1.988 0.005", "Al 0 -1.987 -1.986", "Al 0.001 3.979 0.02", "Al 0 0.021 3.979", "Al 3.982 0.001 0.001", "Al -3.98 0.004 0.005", "Al 0 0.001 -3.994", "Al -0.001 -3.996 -0.001"], "the atom and its nearest at the top, from its first site": ["Si 0 0.999 0.998", "Al 2.085 2.009 -0.018", "Al -2.084 -0.011 2.016", "Al 2.085 -0.016 2.014", "Al -2.086 2.014 -0.017", "Al 0 1.941 -1.914", "Al 0 0.056 3.912", "Al 0.001 3.914 0.059", "Al -0.001 -1.916 1.939", "Al -1.987 -0.009 -1.969", "Al 1.987 2.007 3.966", "Al -1.989 2.007 3.969", "Al -1.987 3.969 2.011", "Al 1.989 -0.009 -1.971", "Al 1.987 -1.972 -0.013", "Al 1.989 3.972 2.005", "Al -1.989 -1.974 -0.007", "Al 0 3.971 3.969", "Al 0 -1.973 -1.972"]}, "run_times": ["r²SCAN relaxation of the perfect crystal (1 atoms): 3 s on 8 vCPUs (AMD EPYC).", "r²SCAN relaxations and nudged elastic band in the DFT code (63 atoms): 388 s on 16 vCPUs (AMD EPYC).", "r²SCAN single points along a jump, with their models in local orbitals, in the DFT code (63 atoms): 1,470 s on 16 vCPUs (Intel Xeon).", "PBEsol stresses of the perfect crystal, for its volume, in the DFT code (1 atoms): 5 s on 8 vCPUs (AMD EPYC).", "PBEsol single points along a jump, with their models in local orbitals, in the DFT code (63 atoms): 367 s on 16 vCPUs (AMD EPYC).", "RPBE stresses of the perfect crystal, for its volume, in the DFT code (1 atoms): 6 s on 8 vCPUs (AMD EPYC).", "RPBE single points along a jump, with their models in local orbitals, in the DFT code (63 atoms): 295 s on 16 vCPUs (AMD EPYC).", "LAK stresses of the perfect crystal, for its volume, in the DFT code (1 atoms): 6 s on 8 vCPUs (AMD EPYC).", "LAK single points along a jump, with their models in local orbitals, in the DFT code (63 atoms): 669 s on 16 vCPUs (Intel Xeon 6975P-C).", "r²SCAN residual resistivity in the DFT code (63 atoms): 48 s on 16 vCPUs (AMD EPYC)."]}